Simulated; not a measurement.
{"material": "amorphous SiO₂/largely crystalline HfO₂ with an oxide layer of 75% Ba and 25% Nb", "family": "dipole layers between amorphous silica and largely crystalline hafnia", "design": {"dopant": "Nb", "codopant": "Ba", "share": 75}, "added_cations_1e14_per_cm2": {"Ba": 5.44, "Nb": 1.81}, "method": "Learned potentials made this structure. NEP89 quenched the two films, and PET-MAD relaxed them, and then, with every mass set to 25 u, melted the middle of the stack at 5000 K, held it at 3200 K for 4.5 ps, cooled it to 1400 K in 9 ps and then to 100 K, and relaxed it. r²SCAN at 500 eV (PAW, Γ point, dipole correction) then relaxed it for up to 12 steps, towards 0.12 eV/Å. Atoms tagged 0 stayed where the potentials put them, and those tagged 2 moved as one body. The undoped stacks' and crystalline oxides' values were calculated beforehand in the DFT code, with the same PAW files. A threshold shift is the vacuum step of a blank, which is the same stack with a layer of HfO₂, less this stack's.", "check_against_measurements": "This method missed its check: for six elements, differences between mean shifts were 0.32 V off, where 0.25 was allowed and predicting no change gives 0.44. That supports a large change's direction, and not its size. The other quantities are unchecked. No measured shift was compared for Ba. No measured shift was compared for Nb.", "limits": "There is no silicon channel, gate metal or fixed charge, and the layer was put at the interface by hand. The potentials have no explicit long-range electrostatics. PET-MAD's energies favour large dipoles more than r²SCAN's do, so it probably exaggerates differences between layers. The slab's free faces can set its gap. The melt's height is fixed by an assumed volume for each oxide, which the added thickness mostly repeats.", "note": "This is one small glass. Its step scatters from glass to glass by 0.6 to 1.2 V, depending on the layer, so only the mean of many is a prediction. A state's shares are as the DFT code divides it among the atoms, and another division would give other shares.", "zero_of_the_shifts": "The blank only adds HfO₂ to HfO₂, which should shift nothing, yet its vacuum step lies 0.26 ± 0.05 V from that of the stack with no layer, for an unknown cause. So the zero of these shifts is unsure by about that much, and those from the blank were mostly more negative than the measured ones.", "threshold_shift_of_all_cells_V": {"mean": -1.18, "standard_error": 0.075, "cells": 127, "mean_from_the_stack_with_no_layer": -0.92}, "r2SCAN": {"vacuum_step_hafnia_less_silica_eV": -0.613, "slab_gap_eV": 3.88, "highest_filled_state_shares": {"Si": 0.0, "O": 0.94, "Hf": 0.05, "Ba": 0.0, "Nb": 0.0}, "lowest_empty_state_shares": {"Si": 0.01, "O": 0.36, "Hf": 0.22, "Ba": 0.01, "Nb": 0.39}, "threshold_shift_V": -0.867, "largest_force_left_eV_per_angstrom": 0.076, "dopants": {"Ba": {"effective_coordination_number": 5.76, "oxygen_bond_angstrom": 2.737, "share_of_its_oxygens_on_Si": 0.41, "share_of_its_oxygens_on_Hf": 0.59}, "Nb": {"effective_coordination_number": 4.82, "oxygen_bond_angstrom": 1.936, "share_of_its_oxygens_on_Si": 0.27, "share_of_its_oxygens_on_Hf": 0.55}}, "Si_O_Si_bridges": 44, "oxygens_on_one_Si": 8, "O_O_bonds": 0}, "structure_from_the_learned_potentials": {"cell_angstrom": [10.5, 10.5, 30.0], "elements": "Si O Si O O O O O O Si O O Si O O O Si O O O Si O O O Si O O O O O Si O Si Si Si Si Si Si O O O O O Si Si O O O Si O O Si O Si Si O O Si O Si O O O O Si O O O O O Si O O Hf O O O O O O O O Hf Hf O Hf O O Hf O O O O O O O O O Hf Hf Hf Hf Hf Hf Hf O Hf O O O O O Hf Hf Hf Hf O O O Hf O O O Hf O O O Hf O O O O O Hf Hf O O O O Hf O Hf O O O Ba Ba Nb O O O Ba O Ba O Ba O O O O O Ba Nb", "tags": "0010100110000100011111110000010100001110001101101101011001100100011011102112212211121121212121122212121112211112112122112222112222121221121212211111111111111111111", "positions_angstrom": [[4.132, 8.754, 6.037], [2.688, 8.373, 5.336], [0.052, 8.483, 13.103], [7.721, 10.191, 6.398], [7.458, 8.478, 12.322], [3.812, 10.216, 6.645], [1.936, 1.716, 6.156], [4.204, 2.127, 10.435], [3.771, 8.011, 12.692], [5.612, 3.394, 6.749], [0.353, 2.418, 8.246], [10.269, 0.332, 6.752], [8.254, 7.881, 8.573], [9.194, 2.656, 10.415], [8.756, 3.938, 8.008], [3.432, 5.638, 8.456], [9.342, 2.672, 8.839], [1.484, 1.224, 10.584], [2.573, 4.324, 12.417], [3.538, 7.758, 15.419], [3.91, 8.852, 11.283], [6.565, 3.009, 10.762], [7.614, 0.65, 11.499], [1.952, 6.049, 10.37], [0.407, 1.832, 6.707], [3.043, 1.366, 8.425], [9.001, 9.326, 8.556], [4.945, 4.82, 6.326], [0.233, 7.231, 5.657], [9.668, 9.212, 14.198], [9.237, 6.753, 6.095], [3.388, 8.071, 9.939], [8.638, 3.799, 6.381], [2.546, 6.866, 9.08], [3.883, 5.871, 6.9], [1.753, 7.31, 6.183], [2.777, 4.69, 10.886], [7.632, 4.513, 13.113], [5.44, 9.427, 11.092], [9.83, 2.774, 5.88], [2.514, 5.866, 6.005], [5.71, 3.415, 8.353], [1.444, 1.278, 13.203], [1.604, 0.3, 11.915], [7.04, 8.724, 6.179], [7.588, 5.719, 12.001], [0.576, 9.551, 11.964], [8.46, 1.379, 8.361], [5.215, 3.358, 9.932], [6.207, 10.476, 13.547], [4.424, 7.41, 6.925], [8.226, 7.19, 11.663], [5.634, 8.903, 5.375], [2.902, 8.341, 14.067], [7.886, 2.249, 11.279], [9.16, 6.843, 7.718], [8.917, 5.226, 5.668], [2.643, 2.044, 9.81], [8.111, 7.336, 10.064], [3.354, 1.25, 6.857], [6.888, 8.104, 7.701], [2.179, 3.576, 9.836], [7.098, 3.296, 6.084], [4.581, 2.198, 6.345], [8.854, 0.055, 7.511], [3.106, 10.228, 11.628], [9.725, 7.283, 12.303], [1.863, 7.658, 7.802], [6.263, 3.914, 13.77], [4.455, 4.647, 10.569], [6.622, 9.898, 12.125], [8.114, 7.74, 5.433], [9.144, 1.537, 24.61], [9.794, 2.918, 17.24], [0.005, 5.261, 20.11], [6.335, 1.535, 24.66], [9.144, 5.04, 24.608], [7.894, 6.404, 19.489], [1.405, 3.286, 22.849], [3.9, 8.536, 24.611], [7.943, 5.52, 17.09], [2.836, 8.064, 20.825], [6.894, 4.494, 15.744], [10.439, 10.284, 24.237], [5.677, 7.986, 20.265], [5.4, 2.806, 20.871], [3.895, 1.542, 24.606], [5.746, 6.154, 15.231], [7.772, 1.537, 23.138], [1.08, 10.108, 19.272], [3.936, 6.785, 22.652], [8.821, 8.063, 17.48], [9.15, 8.538, 24.611], [0.733, 2.724, 18.699], [6.372, 2.727, 19.047], [3.892, 5.04, 24.612], [6.334, 5.035, 24.662], [3.93, 3.293, 22.652], [6.934, 4.698, 18.797], [5.189, 6.786, 24.237], [7.093, 8.314, 18.867], [2.523, 5.038, 23.136], [0.076, 3.123, 20.483], [10.198, 9.521, 18.0], [4.288, 6.572, 20.481], [6.655, 3.287, 22.848], [10.442, 6.786, 24.233], [6.88, 1.478, 21.15], [9.163, 0.878, 17.678], [3.902, 1.98, 20.095], [0.039, 4.81, 16.974], [9.181, 3.285, 22.654], [9.615, 6.054, 18.294], [1.11, 6.964, 20.578], [7.772, 5.037, 23.137], [7.726, 1.116, 19.258], [9.184, 10.285, 22.653], [1.085, 5.037, 24.659], [5.592, 4.848, 20.441], [0.076, 10.426, 20.936], [1.084, 1.535, 24.664], [6.341, 8.538, 24.663], [6.658, 10.286, 22.845], [5.184, 3.287, 24.235], [8.774, 3.735, 18.921], [9.342, 1.57, 20.49], [6.66, 6.788, 22.851], [5.192, 10.285, 24.236], [1.408, 10.287, 22.849], [3.934, 10.283, 22.654], [0.27, 2.206, 15.525], [9.184, 6.788, 22.651], [0.514, 7.495, 18.692], [2.527, 8.538, 23.137], [2.521, 1.537, 23.138], [0.243, 8.486, 21.413], [5.903, 7.742, 17.386], [1.411, 6.788, 22.843], [7.958, 2.862, 16.222], [10.435, 3.285, 24.237], [1.267, 1.603, 21.214], [7.776, 8.537, 23.138], [1.091, 8.535, 24.66], [2.583, 5.341, 21.001], [1.38, 7.709, 13.756], [4.286, 2.215, 13.296], [3.057, 3.67, 18.161], [4.415, 6.434, 16.571], [0.962, 10.143, 16.484], [8.446, 5.117, 14.37], [3.056, 1.807, 15.795], [1.045, 4.93, 14.47], [8.326, 3.063, 12.635], [3.818, 10.053, 19.435], [2.727, 9.919, 14.307], [7.475, 7.938, 15.242], [5.529, 4.62, 17.299], [3.154, 5.184, 16.066], [8.834, 9.662, 19.672], [3.833, 6.381, 18.518], [6.442, 10.245, 18.674], [8.547, 1.056, 14.505], [1.659, 0.828, 15.236]]}, "structure_after_r2SCAN": {"cell_angstrom": [10.5, 10.5, 30.0], "elements": "Si O Si O O O O O O Si O O Si O O O Si O O O Si O O O Si O O O O O Si O Si Si Si Si Si Si O O O O O Si Si O O O Si O O Si O Si Si O O Si O Si O O O O Si O O O O O Si O O Hf O O O O O O O O Hf Hf O Hf O O Hf O O O O O O O O O Hf Hf Hf Hf Hf Hf Hf O Hf O O O O O Hf Hf Hf Hf O O O Hf O O O Hf O O O Hf O O O O O Hf Hf O O O O Hf O Hf O O O Ba Ba Nb O O O Ba O Ba O Ba O O O O O Ba Nb", "tags": "0010100110000100011111110000010100001110001101101101011001100100011011102112212211121121212121122212121112211112112122112222112222121221121212211111111111111111111", "positions_angstrom": [[4.132, 8.754, 6.037], [2.688, 8.373, 5.336], [-0.001, 8.46, 13.037], [7.721, 10.191, 6.398], [7.405, 8.472, 12.283], [3.812, 10.216, 6.645], [1.936, 1.716, 6.156], [4.196, 2.124, 10.435], [3.748, 7.992, 12.656], [5.612, 3.394, 6.749], [0.353, 2.418, 8.246], [10.269, 0.332, 6.752], [8.254, 7.881, 8.573], [9.195, 2.654, 10.412], [8.756, 3.938, 8.008], [3.432, 5.638, 8.456], [9.342, 2.672, 8.839], [1.467, 1.226, 10.562], [2.552, 4.278, 12.392], [3.421, 7.666, 15.362], [3.89, 8.849, 11.26], [6.571, 3.005, 10.741], [7.601, 0.641, 11.469], [1.952, 6.042, 10.361], [0.407, 1.832, 6.707], [3.043, 1.366, 8.425], [9.001, 9.326, 8.556], [4.945, 4.82, 6.326], [0.233, 7.231, 5.657], [9.607, 9.167, 14.139], [9.237, 6.753, 6.095], [3.386, 8.07, 9.908], [8.638, 3.799, 6.381], [2.546, 6.866, 9.08], [3.883, 5.871, 6.9], [1.753, 7.31, 6.183], [2.775, 4.68, 10.876], [7.586, 4.499, 13.074], [5.409, 9.438, 11.045], [9.83, 2.774, 5.88], [2.514, 5.866, 6.005], [5.71, 3.415, 8.353], [1.392, 1.239, 13.177], [1.559, 0.278, 11.88], [7.04, 8.724, 6.179], [7.526, 5.704, 11.959], [0.518, 9.537, 11.902], [8.46, 1.379, 8.361], [5.212, 3.352, 9.935], [6.141, 10.483, 13.491], [4.424, 7.41, 6.925], [8.167, 7.175, 11.637], [5.634, 8.903, 5.375], [2.835, 8.296, 14.01], [7.882, 2.244, 11.276], [9.16, 6.843, 7.718], [8.917, 5.226, 5.668], [2.639, 2.043, 9.81], [8.059, 7.316, 10.039], [3.354, 1.25, 6.857], [6.888, 8.104, 7.701], [2.185, 3.579, 9.804], [7.098, 3.296, 6.084], [4.581, 2.198, 6.345], [8.854, 0.055, 7.511], [3.062, 10.207, 11.596], [9.676, 7.263, 12.233], [1.863, 7.658, 7.802], [6.213, 3.878, 13.691], [4.45, 4.645, 10.557], [6.586, 9.903, 12.081], [8.114, 7.74, 5.433], [9.032, 1.42, 24.535], [9.705, 2.854, 17.19], [-0.093, 5.159, 20.048], [6.223, 1.418, 24.586], [9.033, 4.922, 24.533], [7.775, 6.308, 19.432], [1.293, 3.169, 22.774], [3.788, 8.419, 24.536], [7.824, 5.46, 17.023], [2.72, 7.952, 20.758], [6.799, 4.442, 15.681], [10.327, 10.167, 24.162], [5.556, 7.881, 20.185], [5.311, 2.702, 20.795], [3.783, 1.425, 24.531], [5.629, 6.079, 15.152], [7.66, 1.42, 23.062], [0.96, 10.014, 19.194], [3.824, 6.668, 22.577], [8.693, 7.983, 17.412], [9.039, 8.421, 24.536], [0.64, 2.649, 18.632], [6.308, 2.64, 18.983], [3.78, 4.923, 24.537], [6.222, 4.918, 24.587], [3.818, 3.176, 22.576], [6.821, 4.617, 18.72], [5.077, 6.669, 24.162], [6.976, 8.215, 18.793], [2.412, 4.92, 23.06], [0.015, 3.019, 20.44], [10.088, 9.431, 17.923], [4.167, 6.461, 20.407], [6.543, 3.17, 22.773], [10.33, 6.669, 24.158], [6.768, 1.343, 21.068], [9.052, 0.799, 17.586], [3.827, 1.881, 20.005], [-0.067, 4.744, 16.893], [9.069, 3.168, 22.579], [9.503, 5.948, 18.242], [0.985, 6.868, 20.514], [7.66, 4.92, 23.062], [7.624, 1.004, 19.187], [9.072, 10.168, 22.578], [0.973, 4.92, 24.584], [5.468, 4.75, 20.36], [-0.038, 10.322, 20.865], [0.973, 1.418, 24.59], [6.229, 8.421, 24.588], [6.546, 10.168, 22.77], [5.072, 3.17, 24.16], [8.683, 3.71, 18.826], [9.253, 1.502, 20.403], [6.548, 6.671, 22.776], [5.08, 10.168, 24.16], [1.296, 10.17, 22.774], [3.823, 10.166, 22.579], [0.178, 2.144, 15.467], [9.073, 6.671, 22.576], [0.385, 7.405, 18.632], [2.415, 8.421, 23.062], [2.409, 1.42, 23.063], [0.118, 8.381, 21.348], [5.78, 7.644, 17.32], [1.299, 6.671, 22.768], [7.861, 2.811, 16.158], [10.323, 3.168, 24.162], [1.195, 1.481, 21.131], [7.664, 8.42, 23.063], [0.979, 8.418, 24.585], [2.472, 5.222, 20.926], [1.323, 7.673, 13.661], [4.21, 2.198, 13.317], [2.981, 3.53, 18.081], [4.296, 6.328, 16.501], [0.833, 10.059, 16.398], [8.362, 5.138, 14.334], [2.97, 1.719, 15.801], [0.933, 4.911, 14.42], [8.317, 3.058, 12.63], [3.722, 9.94, 19.388], [2.666, 9.87, 14.268], [7.367, 7.869, 15.189], [5.42, 4.515, 17.214], [3.056, 5.07, 15.971], [8.728, 9.586, 19.604], [3.714, 6.275, 18.446], [6.336, 10.147, 18.57], [8.434, 0.969, 14.537], [1.567, 0.768, 15.198]]}, "run_times": ["melt and quench of 2 cells with the learned potential PET-MAD, 64 runs (163 atoms): 2,901 to 10,385 s each on 4 vCPUs (AMD EPYC, Intel Xeon).", "r²SCAN relaxation, 127 runs (163 atoms): 127 to 1,508 s each on 16 vCPUs (AMD EPYC, Intel Xeon).", "HSE06 single point, 4 runs (163 atoms): 476 to 915 s each on 16 vCPUs (AMD EPYC, Intel Xeon)."]}